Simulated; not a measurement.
{"formula": "C18H12N2O6", "space_group": "P-1", "property": "effective masses", "method": {"name": "r²SCAN+rVV10 without spin–orbit coupling or phonons, as the bare bands' conductivity masses, averaged over each edge's carriers at 300 K", "program": "The DFT code and BoltzTraP2 26.3.1"}, "notes": ["A carrier's mass is the harmonic mean over directions.", "The distance to the next band is the least at one k-point, among the states within 0.1 eV of the edge.", "A density-of-states mass gives the effective density of states at 300 K, and can lie under the conductivity mass where a band isn't parabolic.", "Values are capped at 50 mₑ. A heavier mass is only rough, and the interpolation's noise can make it far too light.", "Coordinates of k are in the reciprocal axes of the conventional cell.", "The remaining notes are on the crystal's structure and ground state.", "In a crystal of molecules, the gap in r²SCAN+rVV10 was typically 35 to 45% narrower than by G₀W₀ in our tests."], "structure": {"cell": {"a": 6.996, "b": 10.161, "c": 11.537, "alpha": 92.72, "beta": 103.68, "gamma": 110.38}, "sites": [["C", "2i", 0.0157, 0.4998, 0.1228], ["C", "2i", 0.0654, 0.4089, 0.9389], ["C", "2i", 0.0482, 0.0935, 0.6049], ["C", "2i", 0.0797, 0.4096, 0.0609], ["C", "2i", 0.1507, 0.9491, 0.4764], ["C", "2i", 0.1955, 0.042, 0.5798], ["C", "2i", 0.2824, 0.9829, 0.0811], ["C", "2i", 0.2979, 0.2443, 0.2979], ["C", "2i", 0.3003, 0.3482, 0.2226], ["C", "2i", 0.3134, 0.8842, 0.7576], ["C", "2i", 0.3478, 0.9173, 0.1762], ["C", "2i", 0.3782, 0.4877, 0.6426], ["C", "2i", 0.3813, 0.592, 0.5683], ["C", "2i", 0.3803, 0.8179, 0.852], ["C", "2i", 0.42, 0.1151, 0.068], ["C", "2i", 0.45, 0.0174, 0.7447], ["C", "2i", 0.4587, 0.274, 0.4025], ["C", "2i", 0.4622, 0.4824, 0.2516], ["H", "2i", 0.0273, 0.4984, 0.218], ["H", "2i", 0.1196, 0.3388, 0.8934], ["H", "2i", 0.0889, 0.1641, 0.6877], ["H", "2i", 0.1284, 0.9329, 0.0174], ["H", "2i", 0.1584, 0.8327, 0.6948], ["H", "2i", 0.1704, 0.1412, 0.2722], ["H", "2i", 0.2686, 0.9097, 0.4597], ["H", "2i", 0.248, 0.8139, 0.1897], ["H", "2i", 0.2494, 0.3855, 0.6173], ["H", "2i", 0.2798, 0.7147, 0.865], ["H", "2i", 0.4613, 0.1963, 0.463], ["H", "2i", 0.4646, 0.561, 0.1912], ["O", "2i", 0.0945, 0.4361, 0.4226], ["O", "2i", 0.1428, 0.3081, 0.1178], ["O", "2i", 0.1829, 0.1212, 0.8941], ["O", "2i", 0.2021, 0.6588, 0.4019], ["O", "2i", 0.3989, 0.0933, 0.657], ["O", "2i", 0.4768, 0.3028, 0.9599], ["N", "2i", 0.2155, 0.5604, 0.4574], ["N", "2i", 0.3562, 0.1841, 0.968]], "relaxed_in": "r²SCAN+rVV10", "starting_structure": "a measured one from the Crystallography Open Database"}, "values": {"electron_mass_mₑ": 12, "electron_masses_by_direction_mₑ": {"at 20° from a": 5.6, "at 7° from c": 20, "at 3° from the normal to the ac plane": "over 50"}, "electron_density_of_states_mass_mₑ": 8.6, "effective_density_of_conduction_states_at_300_K_per_cm3": 6.3e+20, "conduction_bottom_at": "Γ", "distance_to_the_next_conduction_band_eV": 0.0, "hole_mass_mₑ": 4.8, "hole_masses_by_direction_mₑ": {"at 12° from [101]": 1.8, "at 17° from [10−1]": 16, "at 2° from the normal to the ac plane": "over 50"}, "hole_density_of_states_mass_mₑ": 6.1, "effective_density_of_valence_states_at_300_K_per_cm3": 3.8e+20, "valence_top_at": "zone-boundary point k = (0.5, 0, 0)", "distance_to_the_next_valence_band_eV": 0.34}, "ground_state": {"method": "r²SCAN+rVV10", "program": "dft", "energy_above_hull_meV_per_atom": 423, "magnetic_order": "none"}, "notes_on_the_results": {"notes": ["Electrons, whose edge lies at Γ: 5.59 mₑ at 20° from a, 20.4 at 7° from c and 72 at 3° from the normal to the ac plane, with a harmonic mean of 12.4. Their density-of-states mass, with all bands and valleys, is 8.60 mₑ. At the edge's own wavevector, the next band lies 0.06 eV higher. Among the states within 0.1 eV of the edge, that vertical distance falls to zero.", "Holes, whose edge lies at the zone-boundary point k = (0.5, 0, 0): 1.78 mₑ at 12° from [101], 16.2 at 17° from [10−1] and 350 at 2° from the normal to the ac plane, with a harmonic mean of 4.78. Their density-of-states mass, with all bands and valleys, is 6.15 mₑ. At the edge's own wavevector, the next band lies 0.56 eV lower. Among the states within 0.1 eV of the edge, that vertical distance falls to about 0.34 eV.", "The remaining notes are on the crystal's structure and ground state.", "Its volume ends 7% smaller than in the measured structure from which it began. The calculation leaves out thermal and zero-point expansion."], "on_the_method": {"known_error": "We have no test on crystals of molecules or on bands as narrow as its electrons' and holes', whose masses depend strongly on the functional, and whose real carriers often hop as small polarons."}}, "run_times": {"this_property": ["r²SCAN+rVV10 single point with band energies, 5 runs (76 atoms, 18 k-points): from 15 s (bands at 38 k-points) to 2.3 min (bands at 320 k-points) on 16 vCPUs, summing to 5.2 min.", "BoltzTraP2, band interpolation and Boltzmann transport (76 atoms, 6 bands, 551 irreducible k-points): 4 s on 4 vCPUs (Intel Xeon).", "Together these used 83 vCPU-minutes."]}}